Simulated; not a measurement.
{"series": "CH3C(C)O* → CH3CO* + C*, on the clean faces of conductors", "what_changes": "the face", "about": "These values are gathered from the members' own records, and the series may have further members that aren't given here. A pair of members is compared in the methods that have both. The methods disagree on it if two put it in opposite orders, each by more than any stated margin, and it's otherwise too close to tell if one is within that margin. Signs are counted likewise. A percentage is null where the mean size is within the margin. Agreement between methods doesn't show that they're right.", "quantities": [{"quantity": "the reaction's energy, in eV", "methods_and_checks": ["Plane-wave PAW DFT. rev-vdW-DF2 made the structures and vibrations, from starts that learned potentials proposed, and r²SCAN+rVV10, optB88-vdW and RPBE are single points on those structures. optB88-vdW is close kin to rev-vdW-DF2, so their agreement shows little, and RPBE has no dispersion, so it binds large fragments too weakly. A star marks what is adsorbed. Each fragment is alone in its cell on a clean face, where a film that grows is crowded and rough. Energies are electronic, with no zero-point energy unless they say so. Against 9 binding energies of H, O and small molecules on Ru, Rh and Ir, derived from measurements, the mean absolute error was 0.33 eV (29% of the mean size) in rev-vdW-DF2, 0.49 (43%) in r²SCAN+rVV10, 0.33 (29%) in optB88-vdW and 0.29 (25%) in RPBE. In rev-vdW-DF2, all of them were too strong. RPBE's error is mostly that of NH₃ and two alkanes, which it binds too weakly or not at all. In rev-vdW-DF2, 7 differences between them of over 0.2 eV (0.61 on average) were 25% off, and 100% had the right sign. So rev-vdW-DF2 missed our pass mark (0.2 eV and 25%, with differences under 50% off and 85% right in sign). Trends between faces are barely tested. No measured case had a halogen, a precursor or a large ligand, or was on Mo or a compound."], "members": [{"member": "Co(0001)", "rev-vdW-DF2": 0.34, "r²SCAN+rVV10": 0.58, "optB88-vdW": 0.38, "RPBE": 0.59}, {"member": "Ir(111)", "rev-vdW-DF2": -0.16, "r²SCAN+rVV10": -0.36, "optB88-vdW": -0.11, "RPBE": 0.12}, {"member": "Ni(111)", "rev-vdW-DF2": 0.48, "r²SCAN+rVV10": 0.6, "optB88-vdW": 0.51, "RPBE": 0.75}, {"member": "Pt(111)", "rev-vdW-DF2": 0.01, "r²SCAN+rVV10": -0.24, "optB88-vdW": 0.07, "RPBE": 0.34}, {"member": "Rh(111)", "rev-vdW-DF2": -0.11, "r²SCAN+rVV10": -0.24, "optB88-vdW": -0.11, "RPBE": -0.11}, {"member": "Ru(0001)", "rev-vdW-DF2": -0.09, "r²SCAN+rVV10": -0.19, "optB88-vdW": -0.1, "RPBE": -0.12}], "agreement": {"margin": 0.05, "all methods but RPBE": {"on_each_member's_sign": {"agree": 5, "disagree": 1}, "on_each_pair's_order": {"agree": 9, "disagree": 0, "too_close_to_tell": 6}}, "all methods": {"on_each_member's_sign": {"agree": 4, "disagree": 2}, "on_each_pair's_order": {"agree": 9, "disagree": 2, "too_close_to_tell": 4}}, "r²SCAN+rVV10 against rev-vdW-DF2": {"on_each_member's_sign": {"agree": 5, "disagree": 0, "too_close_to_tell": 1}, "on_each_pair's_order": {"agree": 10, "disagree": 0, "too_close_to_tell": 5}, "mean_difference": -0.0533, "mean_absolute_difference_as_percent_of_the_mean_size": 87.4, "mean_absolute_difference_in_changes_between_members_as_percent_of_their_mean_size": 74.0}, "optB88-vdW against rev-vdW-DF2": {"on_each_member's_sign": {"agree": 5, "disagree": 0, "too_close_to_tell": 1}, "on_each_pair's_order": {"agree": 12, "disagree": 0, "too_close_to_tell": 3}, "mean_difference": 0.0283, "mean_absolute_difference_as_percent_of_the_mean_size": 16.0, "mean_absolute_difference_in_changes_between_members_as_percent_of_their_mean_size": 11.0}, "RPBE against rev-vdW-DF2": {"on_each_member's_sign": {"agree": 4, "disagree": 1, "too_close_to_tell": 1}, "on_each_pair's_order": {"agree": 12, "disagree": 1, "too_close_to_tell": 2}, "mean_difference": 0.183, "mean_absolute_difference_as_percent_of_the_mean_size": 97.5, "mean_absolute_difference_in_changes_between_members_as_percent_of_their_mean_size": 57.2}}}, {"quantity": "the barrier, as the rise from the reactants to the highest of them, the top and the products, in eV", "methods_and_checks": ["Plane-wave PAW DFT. rev-vdW-DF2 made the structures and vibrations, from starts that learned potentials proposed, and r²SCAN+rVV10, optB88-vdW and RPBE are single points on those structures. optB88-vdW is close kin to rev-vdW-DF2, so their agreement shows little, and RPBE has no dispersion, so it binds large fragments too weakly. A star marks what is adsorbed. Each fragment is alone in its cell on a clean face, where a film that grows is crowded and rough. Energies are electronic, with no zero-point energy unless they say so. Against 15 barriers of small molecules on Ru, Rh, Ir and NiAl, derived from measurements (three are those of functionals that match molecular beams, one of them RPBE), the mean absolute error was 0.41 eV (46% of the mean size) in rev-vdW-DF2, 0.50 (55%) in r²SCAN+rVV10, 0.35 (39%) in optB88-vdW and 0.16 (18%) in RPBE. On average rev-vdW-DF2 put the 7 from the gas 0.56 eV (77%) too low, the 5 splittings on the surface 0.29 eV (31%) too low and the 3 recombinations 0.28 eV (22%) too high. In rev-vdW-DF2, 29 differences between them of over 0.2 eV (0.87 on average) were 58% off, and 86% had the right sign. So rev-vdW-DF2 missed our pass mark (0.2 eV and 25%, with differences under 50% off and 85% right in sign). RPBE met it. Trends between faces are barely tested. No measured case had a halogen, a precursor or a large ligand, or was on Mo or a silicide."], "members": [{"member": "Co(0001)", "rev-vdW-DF2": 0.78, "r²SCAN+rVV10": 1.06, "optB88-vdW": 0.81, "RPBE": 0.94}, {"member": "Ir(111)", "rev-vdW-DF2": 0.63, "r²SCAN+rVV10": 0.52, "optB88-vdW": 0.71, "RPBE": 0.95}, {"member": "Ni(111)", "rev-vdW-DF2": 1.1, "r²SCAN+rVV10": 1.14, "optB88-vdW": 1.13, "RPBE": 1.31}, {"member": "Pt(111)", "rev-vdW-DF2": 1.02, "r²SCAN+rVV10": 0.97, "optB88-vdW": 1.07, "RPBE": 1.23}, {"member": "Rh(111)", "rev-vdW-DF2": 0.6, "r²SCAN+rVV10": 0.56, "optB88-vdW": 0.63, "RPBE": 0.64}, {"member": "Ru(0001)", "rev-vdW-DF2": 0.49, "r²SCAN+rVV10": 0.46, "optB88-vdW": 0.51, "RPBE": 0.51}], "agreement": {"margin": 0.05, "all methods but RPBE": {"on_each_member's_sign": {"agree": 6, "disagree": 0}, "on_each_pair's_order": {"agree": 13, "disagree": 1, "too_close_to_tell": 1}}, "all methods": {"on_each_member's_sign": {"agree": 6, "disagree": 0}, "on_each_pair's_order": {"agree": 12, "disagree": 1, "too_close_to_tell": 2}}, "r²SCAN+rVV10 against rev-vdW-DF2": {"on_each_member's_sign": {"agree": 6, "disagree": 0}, "on_each_pair's_order": {"agree": 13, "disagree": 1, "too_close_to_tell": 1}, "mean_difference": 0.015, "mean_absolute_difference_as_percent_of_the_mean_size": 11.9, "mean_absolute_difference_in_changes_between_members_as_percent_of_their_mean_size": 50.0}, "optB88-vdW against rev-vdW-DF2": {"on_each_member's_sign": {"agree": 6, "disagree": 0}, "on_each_pair's_order": {"agree": 14, "disagree": 0, "too_close_to_tell": 1}, "mean_difference": 0.04, "mean_absolute_difference_as_percent_of_the_mean_size": 5.2, "mean_absolute_difference_in_changes_between_members_as_percent_of_their_mean_size": 8.1}, "RPBE against rev-vdW-DF2": {"on_each_member's_sign": {"agree": 6, "disagree": 0}, "on_each_pair's_order": {"agree": 13, "disagree": 0, "too_close_to_tell": 2}, "mean_difference": 0.16, "mean_absolute_difference_as_percent_of_the_mean_size": 20.8, "mean_absolute_difference_in_changes_between_members_as_percent_of_their_mean_size": 46.2}}}]}